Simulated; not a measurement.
{"formula": "Ca10InNb5O24", "space_group": "P1", "property": "spin–orbit splittings at the band edges", "method": {"name": "r²SCAN with spin–orbit coupling", "program": "dft", "known_error": "In our tests on 11 semiconductors with no atom heavier than tellurium, r²SCAN's split-off energies were typically 5% under the measured ones (in Carrier and Wei, arXiv:cond-mat/0403409), while its gaps are usually too narrow, and its spin splittings have had only one test against measurement (Sakano et al., arXiv:1205.3005)."}, "notes": ["The bands, and so the gap, were made self-consistent with spin–orbit coupling, with no atom moved.", "But for a few atoms, the crystal's cell is nearly 2 copies of a smaller one. The smaller cell's bands and phonon branches are folded into this one's zone, so a gap may be direct, or a state or mode lie at Γ, only by that folding.", "Coordinates of k are in the reciprocal axes of the conventional cell.", "The remaining notes are on the crystal's structure and ground state.", "In a wide-gap oxide of Ti, V, Nb, Ta, Mo or W, the gap in r²SCAN is typically 0 to 15% below the measured edge of absorption, by our tests."], "structure": {"cell": {"a": 7.986, "b": 7.989, "c": 9.715, "alpha": 113.33, "beta": 113.07, "gamma": 92.32}, "sites": [["Ca", "1a", 0, 0, 0], ["Ca", "1a", 0.001, 0.5019, 0.9838], ["Ca", "1a", 0.1093, 0.1564, 0.7453], ["Ca", "1a", 0.2041, 0.8047, 0.5066], ["Ca", "1a", 0.2153, 0.325, 0.4969], ["Ca", "1a", 0.3528, 0.9048, 0.2414], ["Ca", "1a", 0.5124, 0.5055, 0.0086], ["Ca", "1a", 0.5274, 0.0245, 0.0111], ["Ca", "1a", 0.6928, 0.2979, 0.4855], ["Ca", "1a", 0.7019, 0.8096, 0.4823], ["In", "1a", 0.8617, 0.4095, 0.2509], ["Nb", "1a", 0.0958, 0.6593, 0.749], ["Nb", "1a", 0.3489, 0.4034, 0.2427], ["Nb", "1a", 0.5994, 0.1683, 0.7416], ["Nb", "1a", 0.5992, 0.6711, 0.7466], ["Nb", "1a", 0.8723, 0.9126, 0.2522], ["O", "1a", 0.0196, 0.8404, 0.6611], ["O", "1a", 0.0429, 0.8143, 0.1582], ["O", "1a", 0.0644, 0.0529, 0.4722], ["O", "1a", 0.1558, 0.4959, 0.3168], ["O", "1a", 0.1642, 0.2626, 0.0203], ["O", "1a", 0.1952, 0.4714, 0.819], ["O", "1a", 0.2498, 0.8627, 0.9675], ["O", "1a", 0.3405, 0.6751, 0.6925], ["O", "1a", 0.3457, 0.2097, 0.3164], ["O", "1a", 0.4087, 0.6218, 0.215], ["O", "1a", 0.4071, 0.1305, 0.8084], ["O", "1a", 0.4603, 0.9693, 0.52], ["O", "1a", 0.5318, 0.3837, 0.701], ["O", "1a", 0.5544, 0.5704, 0.5122], ["O", "1a", 0.5746, 0.3303, 0.2074], ["O", "1a", 0.6591, 0.7441, 0.9825], ["O", "1a", 0.6592, 0.9856, 0.2958], ["O", "1a", 0.6844, 0.9256, 0.7987], ["O", "1a", 0.7618, 0.3401, 0.9886], ["O", "1a", 0.815, 0.1898, 0.698], ["O", "1a", 0.8277, 0.6887, 0.2863], ["O", "1a", 0.8783, 0.6338, 0.7925], ["O", "1a", 0.8803, 0.12, 0.1871], ["O", "1a", 0.9617, 0.4559, 0.5086]], "relaxed_in": "r²SCAN", "starting_structure": "a calculated one from the Materials Project"}, "values": {"r²SCAN_gap_without_the_coupling_eV": 3.46, "r²SCAN_gap_with_the_coupling_eV": 3.45, "valence_top_at": "zone-boundary point k = (0.5, −0.5, 0)", "conduction_bottom_at": "Γ", "valence_spin_splitting_meV": 0, "valence_spin_splitting_coefficient_α_eV_Å": "under 0.05", "conduction_spin_splitting_meV": 0, "conduction_spin_splitting_coefficient_α_eV_Å": 0.08}, "ground_state": {"method": "r²SCAN", "program": "dft", "energy_above_hull_meV_per_atom": 13, "magnetic_order": "none"}, "notes_on_the_results": {"notes": ["Without the coupling, neither edge is a threefold level that lies clear of the other bands, so no split-off energy is given.", "Spins at the valence edge: the band's two branches lie within 1 meV of each other. Near the zone-boundary point k = (0.5, −0.5, 0) they have no splitting that is linear in k, or one with a coefficient under 0.05 eV Å. The fit gives about 0.006, which is too small to be resolved here.", "Spins at the conduction edge: the band's two branches lie within 1 meV of each other. Near Γ they part by 2αk, with a linear coefficient α of 0.08 eV Å roughly along [3 2 0] and next to nothing across it. The spins keep mostly to one axis, roughly along [0 1 3]. Their component along it makes up 100% of their squared length, with each direction of k weighted by its splitting squared. Rashba's pattern makes up 43% of the spins' squared length, with the same weights."]}, "run_times": {"this_property": ["r²SCAN+SOC single point with band energies (40 atoms, 3×3×3 k-mesh, with a search for the band edges over many further k-points): 4.8 min on 16 vCPUs (AMD EPYC)."]}}